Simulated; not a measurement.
{"formula": "BaBi2Te4", "space_group": "Cmcm", "property": "Bader charges", "method": {"name": "r²SCAN+rVV10, with Bader's analysis of the density", "program": "our DFT code", "known_error": "In our tests on over 100 crystals, our DFT code's and VASP's mean charges of an element differed by 0.01 e in the median, and by about 0.3 e at most, in perchlorates, where our DFT code's match a calculation with all the electrons."}, "notes": ["Sites are numbered by element in the order of the structure's list, and are given only where an element's atoms differ by 0.05 e or more.", "A Bader charge is not an oxidation state: in a salt it's usually smaller, and in an alloy it also counts how the atoms share the space.", "Our own script averages the atoms' charges, and gives any maximum of the density on a bond between two like atoms of a non-metal or metalloid to those atoms.", "The values leave out spin–orbit coupling.", "The remaining notes are on the crystal's structure and ground state.", "Without spin–orbit coupling, the gap in r²SCAN+rVV10 of a compound of Pb, Bi or Po can be far wider than the real one, as it is in PbTe and Bi₂Te₃.", "With spin–orbit coupling a gap in r²SCAN+rVV10 is usually too narrow, so it needn't be nearer the real one than the gap without."], "values": {"mean_charges_e": {"Ba": 1.41, "Bi": 0.87, "Te": -0.79}, "charges_of_unlike_sites_e": {"Te1": -0.76, "Te2": -0.89, "Te3": -0.75}, "mean_basin_volumes_Å3": {"Ba": 29.4, "Bi": 26.6, "Te": 44.2}}, "structure": {"cell": {"a": 4.537, "b": 14.76, "c": 15.5}, "sites": [["Ba", "4c", 0, 0.1119, 0.25], ["Bi", "8f", 0, 0.365, 0.0686], ["Te", "4a", 0, 0, 0], ["Te", "4c", 0, 0.4426, 0.25], ["Te", "8f", 0, 0.2703, 0.6137]], "relaxed_in": "r²SCAN+rVV10", "starting_structure": "a calculated one from the Alexandria database"}, "ground_state": {"method": "r²SCAN+rVV10", "program": "our DFT code", "energy_above_hull_meV_per_atom": 50, "magnetic_order": "none"}, "notes_on_the_results": {"notes": ["The remaining notes are on the crystal's structure and ground state.", "Spin–orbit coupling takes the ground state's density of states at the Fermi level from 0.00 to 0.07 per eV per atom."]}, "run_times": {"this_property": ["Our DFT code, r²SCAN+rVV10 single point with Bader charges (14 atoms, 80 k-points): 45 s on 4 vCPUs (AMD EPYC)."]}}